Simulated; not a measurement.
{"formula": "HfCoSb", "space_group": "F-43m", "property": "self-trapping of a carrier as a small polaron", "of": {"carrier": "electron"}, "method": {"name": "r²SCAN supercell at one k-point, searched from several distortions in PBEsol, with the carrier's self-interaction avoided by taking its energy from an orbital of the distorted, neutral cell and its forces from a run with a twentieth of it", "program": "VASP 6.6.1, with our DFT code for the permittivities", "known_error": "In 34 cases in oxides and halides, of which only three were free holes, it agreed with measurement on whether a carrier traps itself."}, "notes": ["The values leave out spin–orbit coupling.", "The remaining notes are on the crystal's structure and ground state.", "The gap in r²SCAN is typically 20 to 30% too narrow, by our tests."], "structure": {"cell": {"a": 6.028}, "sites": [["Hf", "4a", 0, 0, 0], ["Co", "4c", 0.25, 0.25, 0.25], ["Sb", "4b", 0.5, 0.5, 0.5]], "relaxed_in": "r²SCAN", "starting_structure": "a calculated one from the Open Quantum Materials Database"}, "values": {"trapping_energy_eV": 0.0}, "ground_state": {"method": "r²SCAN", "program": "our DFT code", "energy_above_hull_meV_per_atom": 0, "magnetic_order": "none"}, "notes_on_the_results": {"notes": ["The supercell has 48 atoms, and its images lie 10.4 Å apart. In that cell, at one mean-value k-point, away from Γ, VASP relaxed two starting distortions with PBEsol, in which none bound the electron, and then the likeliest of them with r²SCAN. In r²SCAN, at that k-point, the undistorted cell's lowest empty orbital is 81% on Co and 16% on Hf, counting only what lies within spheres about the atoms, which would miss much of it if it is s-like.", "No self-trapped electron was found. From the likeliest starting structure it spread too far to count as localised in both functionals, even when the forces that it exerts on the atoms were artificially increased. So the trapping energy is given as 0. A large polaron, wider than the cell, isn't ruled out.", "A starting distortion around a single atom was calculated for Co and Hf, and for no other element. Co is kept low-spin, though an electron may really make it high-spin."]}, "run_times": {"this_property": ["Our DFT code, r²SCAN single point (3 atoms, 6×6×6 k-mesh): 4 s on 4 vCPUs (Intel Xeon).", "Our DFT code, r²SCAN DFPT Γ-point phonons, permittivity and Born charges with their ground state (3 atoms, 7×7×7 k-mesh, further k-points of its own for the field's response): 13 s on 4 vCPUs (AMD EPYC)."]}}